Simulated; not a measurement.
{"material": "amorphous SiO₂/largely crystalline HfO₂ with an oxide layer of Mg, at 3.6×10¹⁴ cations/cm²", "family": "thinner and thicker dipole layers between amorphous silica and largely crystalline hafnia", "design": {"dopant": "Mg", "codopant": null, "share": 50, "cations": 4}, "added_cations_1e14_per_cm2": {"Mg": 3.63}, "method": "Learned potentials made this structure. NEP89 quenched the two films, and PET-MAD relaxed them, and then, with every mass set to 25 u, melted the middle of the stack at 5000 K, held it at 3200 K for 4.5 ps, cooled it to 1400 K in 9 ps and then to 100 K, and relaxed it. r²SCAN at 500 eV (PAW, Γ point, dipole correction) then relaxed it for up to 12 steps, towards 0.12 eV/Å. Atoms tagged 0 stayed where the potentials put them, and those tagged 2 moved as one body. The undoped stacks' and crystalline oxides' values were calculated beforehand in the DFT code, with the same PAW files. A threshold shift is the vacuum step of a blank, which is the same stack with a layer of HfO₂, less this stack's. The blank's layer has as many cations as this one. What HSE06 adds to the blank is taken from a blank with eight. No cell was tested for whether bonds still join the silica to the hafnia.", "check_against_measurements": "At this dose the method failed its check. With La, Al and Y, mean shifts from the blank were 0.165 V off, where predicting no shift gives 0.166, though the three came out in the measured order. From the stack with no layer, which wasn't the check's zero, they were 0.05 V off. The measured values were interpolated or scaled from other doses, and the other elements and quantities are unchecked at this one. Measured with Mg alone, in other stacks: −0.2 V (Ritzenthaler et al., ICICDT 2015) and −0.5 V (Sato et al., VLSI Symposium 2008), both at unknown doses.", "limits": "There is no silicon channel, gate metal or fixed charge, and the layer was put at the interface by hand. The potentials have no explicit long-range electrostatics. PET-MAD's energies favour large dipoles more than r²SCAN's do, so it probably exaggerates differences between layers. The slab's free faces can set its gap. The melt's height is fixed by an assumed volume for each oxide, which the added thickness mostly repeats.", "note": "This is one small glass. Its step scatters from glass to glass by 0.6 to 1.2 V, depending on the layer, so only the mean of many is a prediction. A state's shares are as the DFT code divides it among the atoms, and another division would give other shares.", "zero_of_the_shifts": "The blank only adds HfO₂ to HfO₂, which should shift nothing, yet its vacuum step lies 0.21 ± 0.05 V from that of the stack with no layer, for an unknown cause. So the zero of these shifts is unsure by about that much, and those from the blank were mostly more negative than the measured ones.", "threshold_shift_of_all_cells_V": {"mean": -0.235, "standard_error": 0.078, "cells": 127, "mean_from_the_stack_with_no_layer": -0.021}, "r2SCAN": {"vacuum_step_hafnia_less_silica_eV": -1.845, "slab_gap_eV": 3.187, "highest_filled_state_shares": {"Si": 0.03, "O": 0.95, "Hf": 0.0, "Mg": 0.02}, "lowest_empty_state_shares": {"Si": 0.0, "O": 0.39, "Hf": 0.61, "Mg": 0.0}, "threshold_shift_V": 0.267, "largest_force_left_eV_per_angstrom": 0.119, "dopants": {"Mg": {"effective_coordination_number": 3.88, "oxygen_bond_angstrom": 2.039, "share_of_its_oxygens_on_Si": 0.71, "share_of_its_oxygens_on_Hf": 0.41}}, "Si_O_Si_bridges": 39, "oxygens_on_one_Si": 18, "O_O_bonds": 0}, "structure_from_the_learned_potentials": {"cell_angstrom": [10.5, 10.5, 27.0], "elements": "Si O O O O Si O Si O O O O O O O O Si O O O O Si Si O Si Si Si Si O O O O O O O O O Si O O O Si Si O O O Si O Si Si Si Si O O Si O O O O O O O Si Si O O Si Si O Si O O O O O O O Hf O O O O O O Hf Hf Hf Hf Hf Hf Hf O O Hf Hf Hf Hf Hf Hf Hf Hf Hf Hf O O O O O Hf O O O Hf O O Hf O O O O O O O O O O O O O Hf O O Hf O O O O O Hf O O O O O O O O Mg Mg O Mg Mg", "tags": "00000110011001011111111110001000100000011011111001110100100101001111111022111212111212111222212111111221221221112122111222122212221122221112211211111111", "positions_angstrom": [[9.438, 1.567, 7.182], [3.667, 6.087, 7.342], [10.252, 8.343, 5.562], [7.912, 2.169, 7.335], [0.241, 3.894, 8.463], [10.473, 4.982, 14.089], [8.054, 9.185, 13.229], [0.986, 3.529, 7.09], [6.335, 0.138, 7.097], [7.403, 5.452, 10.4], [8.33, 0.716, 15.121], [3.45, 8.221, 8.865], [4.907, 9.695, 5.205], [4.589, 4.524, 10.951], [9.073, 8.654, 8.061], [3.563, 3.9, 13.302], [0.476, 6.45, 11.446], [4.957, 2.177, 11.862], [10.12, 5.12, 10.956], [7.744, 6.541, 13.455], [5.819, 8.153, 14.354], [6.659, 6.92, 10.438], [1.64, 0.183, 14.497], [2.004, 6.474, 11.117], [8.944, 5.078, 9.872], [6.342, 1.71, 7.452], [2.511, 9.424, 8.275], [1.383, 8.343, 5.765], [1.202, 0.84, 12.957], [2.467, 2.821, 7.212], [5.47, 8.047, 7.145], [5.261, 2.635, 6.636], [6.893, 3.541, 12.72], [9.355, 0.16, 6.402], [1.267, 4.969, 6.416], [10.402, 2.577, 6.326], [9.43, 6.233, 8.802], [3.481, 10.419, 5.617], [10.253, 1.352, 8.576], [1.947, 10.204, 9.513], [5.322, 6.666, 9.481], [2.72, 5.62, 6.095], [6.037, 2.189, 13.07], [8.688, 3.461, 9.7], [6.012, 2.057, 8.984], [6.066, 7.51, 11.824], [3.793, 3.362, 11.775], [7.583, 8.795, 5.816], [6.082, 9.27, 6.281], [8.161, 0.313, 13.582], [6.95, 7.939, 13.246], [9.225, 7.749, 9.368], [2.229, 6.995, 5.331], [9.252, 1.323, 12.865], [9.071, 9.065, 6.472], [2.196, 9.582, 5.046], [2.579, 2.697, 11.072], [1.453, 8.596, 7.371], [3.56, 4.339, 5.428], [7.706, 7.994, 9.928], [3.37, 10.364, 7.257], [10.206, 7.752, 10.682], [4.518, 7.212, 8.154], [3.714, 2.834, 6.115], [0.574, 3.516, 13.374], [0.202, 6.227, 13.048], [3.794, 4.733, 14.646], [0.147, 2.111, 12.644], [3.629, 3.779, 16.052], [10.156, 2.71, 9.507], [6.778, 0.788, 12.896], [3.457, 1.497, 5.186], [0.311, 9.786, 19.927], [3.815, 2.012, 20.135], [9.185, 5.772, 17.954], [0.267, 3.029, 16.521], [5.605, 8.892, 18.138], [7.314, 0.54, 21.516], [0.583, 0.494, 15.778], [7.31, 9.786, 19.929], [5.525, 3.473, 18.225], [7.431, 6.053, 16.104], [0.249, 8.324, 16.315], [5.562, 6.947, 21.947], [7.363, 4.73, 17.813], [3.813, 0.538, 21.515], [8.965, 2.086, 16.546], [7.513, 9.875, 17.858], [7.197, 4.819, 14.301], [2.062, 8.377, 20.412], [9.063, 3.13, 20.431], [9.061, 4.504, 21.901], [2.064, 1.69, 21.951], [5.741, 7.466, 16.244], [5.562, 8.377, 20.411], [0.368, 9.804, 17.723], [2.038, 2.032, 16.645], [5.499, 2.299, 16.525], [1.993, 7.381, 15.747], [3.694, 4.886, 17.91], [3.665, 9.718, 17.841], [7.312, 5.796, 21.526], [3.812, 5.797, 21.525], [3.808, 8.22, 16.377], [9.062, 6.946, 21.947], [5.561, 9.751, 21.878], [5.418, 5.998, 17.697], [2.06, 4.504, 21.9], [5.563, 3.129, 20.432], [6.87, 1.105, 17.237], [2.769, 5.967, 14.602], [2.238, 3.401, 18.285], [0.312, 5.796, 21.525], [1.98, 9.115, 14.481], [3.81, 4.537, 19.946], [0.313, 0.54, 21.515], [9.264, 0.552, 17.833], [0.217, 5.865, 15.502], [9.064, 4.301, 14.435], [0.311, 4.538, 19.945], [5.562, 4.505, 21.9], [7.313, 4.539, 19.945], [2.756, 1.27, 14.921], [0.312, 2.015, 20.136], [9.065, 9.749, 21.88], [2.061, 6.946, 21.945], [1.923, 0.569, 17.997], [3.812, 7.26, 20.13], [0.311, 7.26, 20.128], [9.062, 8.376, 20.412], [8.747, 3.238, 18.272], [7.305, 3.484, 16.148], [2.064, 3.129, 20.432], [9.063, 1.689, 21.953], [7.312, 7.26, 20.129], [7.314, 2.014, 20.137], [5.493, 2.347, 14.557], [5.264, 5.397, 14.844], [9.137, 7.152, 16.597], [5.565, 1.689, 21.954], [2.063, 9.752, 21.88], [2.02, 8.595, 18.302], [9.139, 8.522, 18.295], [3.808, 9.785, 19.927], [4.145, 1.011, 17.113], [0.162, 2.195, 10.964], [7.52, 8.516, 16.383], [0.44, 4.65, 17.832], [1.98, 0.932, 10.878], [2.184, 6.009, 17.38], [6.195, 3.314, 10.385], [3.804, 6.277, 10.922]]}, "structure_after_r2SCAN": {"cell_angstrom": [10.5, 10.5, 27.0], "elements": "Si O O O O Si O Si O O O O O O O O Si O O O O Si Si O Si Si Si Si O O O O O O O O O Si O O O Si Si O O O Si O Si Si Si Si O O Si O O O O O O O Si Si O O Si Si O Si O O O O O O O Hf O O O O O O Hf Hf Hf Hf Hf Hf Hf O O Hf Hf Hf Hf Hf Hf Hf Hf Hf Hf O O O O O Hf O O O Hf O O Hf O O O O O O O O O O O O O Hf O O Hf O O O O O Hf O O O O O O O O Mg Mg O Mg Mg", "tags": "00000110011001011111111110001000100000011011111001110100100101001111111022111212111212111222212111111221221221112122111222122212221122221112211211111111", "positions_angstrom": [[9.438, 1.567, 7.182], [3.667, 6.087, 7.342], [10.252, 8.343, 5.562], [7.912, 2.169, 7.335], [0.241, 3.894, 8.463], [10.229, 4.796, 13.945], [7.768, 9.016, 13.05], [0.986, 3.529, 7.09], [6.335, 0.138, 7.097], [7.402, 5.423, 10.354], [7.974, 0.533, 14.901], [3.45, 8.221, 8.865], [4.907, 9.695, 5.205], [4.55, 4.526, 10.866], [9.073, 8.654, 8.061], [3.248, 3.778, 13.019], [0.485, 6.426, 11.463], [4.533, 1.992, 11.665], [10.153, 5.095, 10.918], [7.39, 6.367, 13.285], [5.477, 8.026, 14.141], [6.639, 6.877, 10.345], [1.439, -0.047, 14.265], [2.037, 6.463, 11.254], [8.964, 5.068, 9.849], [6.342, 1.71, 7.452], [2.511, 9.424, 8.275], [1.383, 8.343, 5.765], [1.043, 0.704, 12.777], [2.467, 2.821, 7.212], [5.47, 8.047, 7.145], [5.261, 2.635, 6.636], [6.639, 3.342, 12.323], [9.355, 0.16, 6.402], [1.267, 4.969, 6.416], [10.402, 2.577, 6.326], [9.43, 6.233, 8.802], [3.481, 10.419, 5.617], [10.253, 1.352, 8.576], [1.927, 10.194, 9.505], [5.367, 6.58, 9.364], [2.72, 5.62, 6.095], [5.74, 2.023, 12.73], [8.68, 3.468, 9.665], [6.025, 2.072, 8.985], [5.819, 7.421, 11.644], [3.592, 3.357, 11.465], [7.583, 8.795, 5.816], [6.082, 9.27, 6.281], [7.871, 0.145, 13.358], [6.658, 7.793, 13.097], [9.244, 7.75, 9.37], [2.229, 6.995, 5.331], [9.042, 1.119, 12.722], [9.071, 9.065, 6.472], [2.196, 9.582, 5.046], [2.387, 2.864, 10.602], [1.453, 8.596, 7.371], [3.56, 4.339, 5.428], [7.733, 7.964, 9.99], [3.37, 10.364, 7.257], [10.242, 7.729, 10.674], [4.518, 7.212, 8.154], [3.714, 2.834, 6.115], [0.376, 3.311, 13.355], [0.07, 6.137, 13.043], [3.491, 4.547, 14.392], [-0.072, 1.934, 12.566], [3.356, 3.557, 15.77], [10.144, 2.713, 9.485], [6.516, 0.63, 12.614], [3.457, 1.497, 5.186], [0.009, 9.552, 19.638], [3.514, 1.778, 19.846], [8.832, 5.577, 17.747], [-0.037, 2.797, 16.269], [5.311, 8.667, 17.859], [7.012, 0.305, 21.227], [0.333, 0.283, 15.488], [7.008, 9.551, 19.64], [5.231, 3.236, 17.927], [7.12, 5.824, 15.848], [-0.08, 8.104, 16.017], [5.26, 6.712, 21.658], [7.043, 4.524, 17.548], [3.512, 0.304, 21.226], [8.654, 1.883, 16.316], [7.213, 9.662, 17.574], [6.861, 4.562, 14.034], [1.76, 8.143, 20.123], [8.761, 2.896, 20.142], [8.759, 4.27, 21.612], [1.762, 1.455, 21.662], [5.44, 7.247, 15.994], [5.261, 8.142, 20.122], [0.067, 9.582, 17.433], [1.753, 1.819, 16.391], [5.209, 2.081, 16.233], [1.7, 7.188, 15.553], [3.403, 4.655, 17.637], [3.373, 9.515, 17.564], [7.01, 5.562, 21.237], [3.51, 5.562, 21.236], [3.517, 8.001, 16.128], [8.76, 6.711, 21.658], [5.259, 9.516, 21.589], [5.124, 5.767, 17.446], [1.758, 4.27, 21.611], [5.262, 2.894, 20.143], [6.572, 0.906, 16.984], [2.421, 5.732, 14.452], [1.958, 3.161, 18.004], [0.01, 5.561, 21.236], [1.734, 8.885, 14.238], [3.508, 4.302, 19.657], [0.011, 0.305, 21.226], [8.97, 0.324, 17.552], [-0.12, 5.54, 15.435], [8.751, 4.186, 14.023], [0.009, 4.303, 19.656], [5.26, 4.27, 21.611], [7.011, 4.304, 19.656], [2.591, 0.982, 14.743], [0.011, 1.78, 19.847], [8.763, 9.515, 21.59], [1.759, 6.711, 21.656], [1.629, 0.343, 17.72], [3.511, 7.026, 19.841], [0.01, 7.025, 19.839], [8.761, 8.141, 20.123], [8.438, 3.02, 18.011], [7.044, 3.295, 15.877], [1.762, 2.894, 20.142], [8.762, 1.454, 21.664], [7.01, 7.025, 19.84], [7.012, 1.78, 19.848], [5.327, 2.334, 14.25], [4.946, 5.26, 14.573], [8.816, 6.922, 16.355], [5.263, 1.455, 21.665], [1.762, 9.517, 21.591], [1.714, 8.372, 17.98], [8.841, 8.309, 18.013], [3.506, 9.55, 19.638], [3.884, 0.821, 16.918], [0.044, 2.14, 10.944], [7.225, 8.296, 16.11], [0.134, 4.479, 17.518], [1.959, 1.014, 10.783], [1.9, 5.796, 17.183], [6.245, 3.463, 10.26], [3.878, 6.364, 11.019]]}, "run_times": ["melt and quench of 2 cells with the learned potential PET-MAD, 64 runs (152 atoms): 2,771 to 5,399 s each on 4 vCPUs (AMD EPYC, Intel Xeon).", "r²SCAN relaxation, 128 runs (152 atoms): 72 to 537 s each on 16 vCPUs (AMD EPYC, Intel Xeon).", "HSE06 single point, 4 runs (152 atoms): 340 to 747 s each on 16 vCPUs (AMD EPYC, Intel Xeon)."]}